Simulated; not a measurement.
{"formula": "Ca3Pd7P2", "space_group": "Cmmm", "property": "electric field gradients and quadrupole couplings", "method": {"name": "r²SCAN", "program": "dft", "known_error": "In our tests on 74 crystals, 83 quadrupole couplings of various elements lay typically 10% from the measured ones, and within 25% four times in five, though small ones can be far off."}, "notes": ["The gradients are for atoms at rest. Vzz is the tensor's principal value of largest size. A coupling is the size of eQVzz/h, for the isotope's tabulated quadrupole moment Q (Stone, IAEA, INDC(NDS)-0833, 2021). A site's number counts its element's sites in the structure's order."], "caution": "Some of these results are doubtful; see the notes after them.", "values": {"sites": {"Ca1": {"Vzz_1e21_V_per_m2": 0.26, "asymmetry": 0.77, "Vzz_axis": "along b", "isotope": "43Ca", "quadrupole_coupling_size_MHz": 0.256, "highest_NQR_line_MHz": 0.052}, "Ca2": {"Vzz_1e21_V_per_m2": 0.74, "asymmetry": 0.94, "Vzz_axis": "along a", "isotope": "43Ca", "quadrupole_coupling_size_MHz": 0.734, "highest_NQR_line_MHz": 0.142}, "Pd1": {"Vzz_1e21_V_per_m2": null}, "Pd2": {"Vzz_1e21_V_per_m2": null}, "Pd3": {"Vzz_1e21_V_per_m2": null}, "Pd4": {"Vzz_1e21_V_per_m2": null}, "P": {"Vzz_1e21_V_per_m2": -0.94, "asymmetry": 0.44}}}, "structure": {"cell": {"a": 4.105, "b": 25.729, "c": 4.075}, "sites": [["Ca", "2a", 0, 0, 0], ["Ca", "4i", 0, 0.18, 0], ["Pd", "2c", 0.5, 0, 0.5], ["Pd", "4i", 0, 0.4173, 0], ["Pd", "4j", 0, 0.0826, 0.5], ["Pd", "4j", 0, 0.2825, 0.5], ["P", "4j", 0, 0.3717, 0.5]], "relaxed_in": "r²SCAN", "starting_structure": "a calculated one from the Alexandria database"}, "ground_state": {"method": "r²SCAN", "program": "dft", "energy_above_hull_meV_per_atom": 50, "magnetic_order": "none"}, "notes_on_the_results": {"notes": ["In 10²¹ V/m², Vzz comes out as −6.08 (asymmetry 0.18) at Pd1, +3.26 (asymmetry 0.37) at Pd2, +4.27 (asymmetry 0.35) at Pd3 and −8.94 (asymmetry 0.99) at Pd4. That isn't given as a value, since it's what is left of large parts that cancel, on which our codes have disagreed.", "At Ca1, a coarser mesh of k-points changes the gradient by 6%.", "At P, a coarser mesh of k-points may change the gradient by up to a quarter, or by 0.04 × 10²¹ V/m² where it is small.", "Where the asymmetry is near 1, Vzz's sign and axis say little."]}, "run_times": {"this_property": ["r²SCAN single point with electric field gradients (12 atoms, 960 k-points): 15 s on 16 vCPUs (AMD EPYC).", "r²SCAN single point with electric field gradients (12 atoms, 384 k-points): 35 s on 4 vCPUs (AMD EPYC).", "Together these used 6.3 vCPU-minutes."]}}